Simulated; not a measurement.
{"formula": "VZnAl2", "space_group": "I-4m2", "property": "magnetic ground state among collinear orders", "method": {"name": "r²SCAN", "program": "dft", "known_error": "On metals of V to Ni other than oxides and halides in our tests, it told rightly whether a magnet has a net moment or is an antiferromagnet in 82 of 96, made strong magnets' net moments 14% too large on average, and gave moments to 13 of 22 that have no magnetic order. Its competing phases and elements may have used any of our builds. Put on one zero, their energies agreed within 0.13 meV per atom in nine of ten, but about one magnetic run in fifty ended in another state."}, "notes": ["The moments are spins alone, and a site's is that within a sphere whose radius is about 0.4 of its atom's shortest bond.", "A label such as Al1 counts that element's sites, in the structure's order.", "Moments that are too large can reverse the polarisation's sign, as they do in iron.", "In our tests r²SCAN made most magnetic metals' net moments too large, a few by over half. A weak moment can be several times too large, and even a large one may not be real."], "caution": "Some of these results are doubtful; see the notes after them.", "structure": {"cell": {"a": 3.706, "c": 8.343}, "sites": [["V", "2a", 0, 0, 0], ["Zn", "2c", 0, 0.5, 0.25], ["Al", "2b", 0, 0, 0.5], ["Al", "2d", 0, 0.5, 0.75]], "relaxed_in": "r²SCAN", "starting_structure": "a calculated one from the Alexandria database"}, "values": {"magnetic_order": "ferromagnetic", "kind_of_order_is_decided_in_this_method": true, "net_moment_μB_per_formula_unit": 1.01, "magnetisation_T": 0.21, "site_moments_μB": {"V": 1.04, "Al1": -0.05, "Al2": -0.03}, "spin_polarisation_at_fermi_level_percent": -94, "list_of_orders": [{"order": "parallel spins", "energy_meV_per_magnetic_atom": 0}, {"order": "spins opposed in 1/4 of the V–V pairs at 3.71 Å and 1/4 at 4.93 Å", "energy_meV_per_magnetic_atom": 27}, {"order": "spins opposed in half of the V–V pairs at 3.71 Å and half at 4.93 Å", "energy_meV_per_magnetic_atom": 35}, {"order": "spins opposed in none of the V–V pairs at 3.71 Å and all at 4.93 Å (0.8 μB on V)", "energy_meV_per_magnetic_atom": 45}, {"order": "spins opposed in all of the V–V pairs at 3.71 Å and half at 4.93 Å", "energy_meV_per_magnetic_atom": 45}]}, "ground_state": {"method": "r²SCAN", "program": "dft", "energy_above_hull_meV_per_atom": 51}, "notes_on_the_results": {"notes": ["By their coarse meshes of k-points, the list's energies can be several meV off.", "The polarisation is averaged over about 0.1 eV, and is negative since it favours the minority spin.", "This is the lowest state found from seven collinear starts. The list's distances and energies, per V, are from rougher runs with fewer k-points, on the structure relaxed from parallel spins. With the two compared states relaxed and with the full k-points, the best other state of short period (spins opposed in half of the pairs at 3.71 Å and half at 4.93 Å) lies 32 meV per V higher. An order that turns over less often, as with two layers up and two down, or unevenly, as with one spin in four, lies closer to parallel spins, at +24 meV per V with the full k-points, but isn't counted as the best other state. The list leaves out further states, from +51 up."]}}